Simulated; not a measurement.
{"formula": "Ba3SrTc2N6", "space_group": "P-3m1", "property": "relaxed structure and formation energy", "method": {"name": "r²SCAN", "program": "dft", "known_error": "On compounds other than oxides and halides in our tests, it missed measured formation enthalpies by 0.06 eV per atom and volumes by 1.6% on average. Its competing phases and elements may have used any of our builds. Put on one zero, their energies agreed within 0.13 meV per atom in nine of ten, but about one magnetic run in fifty ended in another state."}, "notes": ["A learned potential took the relaxation's first steps, and DFT finished it. No distortion of lower symmetry was looked for, except any that an order of spins or orbitals brings, so the crystal may be unstable against one.", "The hull is built from a list of measured and predicted phases of these elements, in the same method. Most of those were relaxed by a learned potential and then loosely by DFT, which in a few left the potential's cell as it was.", "In our tests the cohesive energies of 22 transition metals missed by 0.4 eV per atom on average, and a compound carries its elements' errors in proportion.", "The density takes Tc's mass number as 98.", "A label such as Ba1 counts that element's sites, in the structure's order.", "The formation energy is relative to bcc Ba, fcc Sr (ferromagnetic in r²SCAN, unlike the real metal; the moments lower that metal by about 8 meV per Sr atom), hcp Tc and N₂ molecules.", "Our list of phases has no other structure of this formula, so none was compared.", "Technetium has no stable isotope, so this crystal is radioactive.", "The gap in r²SCAN is typically 20 to 30% too narrow, by our tests."], "structure": {"cell": {"a": 6.348, "c": 7.376}, "sites": [["Ba", "1a", 0, 0, 0], ["Ba", "2d", "1/3", "2/3", 0.2789], ["Sr", "1b", 0, 0, 0.5], ["Tc", "2d", "1/3", "2/3", 0.7628], ["N", "6i", 0.174, 0.826, 0.7304]], "relaxed_in": "r²SCAN", "before_relaxation": {"source": "a calculated one from the Alexandria database", "space_group": "P-3m1", "cell": {"a": 6.407, "c": 7.432}, "sites": [["Ba", "1a", 0, 0, 0], ["Ba", "2d", "1/3", "2/3", 0.2778], ["Sr", "1b", 0, 0, 0.5], ["Tc", "2d", "1/3", "2/3", 0.7639], ["N", "6i", 0.1737, 0.8263, 0.7297]]}}, "values": {"formation_energy_eV_per_atom": -0.836, "energy_above_hull_meV_per_atom": 8, "cohesive_energy_eV_per_atom": 4.93, "band_gap_eV": 1.7, "gap_is_direct": true, "least_direct_gap_eV": 1.7, "density_g_per_cm3": 5.03, "volume_Å3_per_atom": 21.45, "magnetic_order": "none", "dimensions_of_bonding": 3, "is_polar": false, "nearest_neighbours_Å": {"Tc–N": 1.77, "Sr–N": 2.56, "Ba–N": 2.76}, "neighbours": {"Ba1": "6 N at 2.76 Å", "Ba2": "9 N (6 at 3.18 and 3 at 3.76 Å) and 4 Tc (1 at 3.57 and 3 at 3.68 Å) [3 more N at 4.41 Å]", "Sr": "6 N at 2.56 Å [SrN₆ octahedron, angles 81 to 99°]", "Tc": "3 N at 1.77 Å [TcN₃, with angles of 118°]", "N": "1 Tc at 1.77 Å, 1 Sr at 2.56 Å and 4 Ba (1 at 2.76, 2 at 3.18 and 1 at 3.76 Å)"}, "shortest_distances_of_other_pairs_Å": {"Ba–Sr": 3.69}, "lowest_mixture_of_other_formulas": [{"formula": "Ba2TcN3", "space_group": "P-1", "share_of_atoms": 0.75, "formation_energy_eV_per_atom": -0.84, "structure_is_by_analogy": true}, {"formula": "Sr2TcN3", "space_group": "P-1", "share_of_atoms": 0.25, "formation_energy_eV_per_atom": -0.853, "structure_is_by_analogy": true}], "energy_above_that_mixture_meV_per_atom": 8}, "notes_on_the_results": {"notes": ["Through its 6 N, Ba1 shares faces with 2 Sr, edges with 6 Ba, and corners with 6 Ba (Ba–N–Ba 164°) and 6 Tc. Through its 9 N, Ba2 shares faces with 3 Ba, 3 Sr and 1 Tc, edges with 3 Ba and 3 Tc, and corners with 9 Ba. Through its 6 N, Sr shares faces with 8 Ba, and corners with 6 Tc. Through its 3 N, Tc shares a face with 1 Ba, edges with 3 Ba, and corners with 3 Ba and 3 Sr.", "No moments survive from a start with parallel spins.", "The band gap is direct, at A. The conduction bands are as low at K, to within 0.01 eV."]}, "run_times": {"relaxation_and_ground_state": ["The learned potential PET-MAD, first guess at the structure, which DFT may not use (12 atoms): 13 s on 4 vCPUs (AMD EPYC).", "r²SCAN single point, 2 runs (12 atoms): 5 s (36 k-points, spin-polarised) and 6 s (144 k-points) on 4 vCPUs (AMD EPYC).", "r²SCAN relaxation (12 atoms, 36 k-points, 6 steps): 7 s on 4 vCPUs (AMD EPYC).", "r²SCAN single point with band energies, 2 runs (12 atoms, 36 k-points): 5 s (bands at 11 k-points) and 9 s (bands at 39 k-points) on 4 vCPUs (AMD EPYC).", "Together these used 3.0 vCPU-minutes."]}}